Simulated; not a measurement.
{"formula": "MgSc2SnO6", "space_group": "R3", "property": "spin–orbit splittings at the band edges", "method": {"name": "r²SCAN with spin–orbit coupling", "program": "dft", "known_error": "In our tests on 11 semiconductors with no atom heavier than tellurium, r²SCAN's split-off energies were typically 5% under the measured ones (in Carrier and Wei, arXiv:cond-mat/0403409), while its gaps are usually too narrow, and its spin splittings have had only one test against measurement (Sakano et al., arXiv:1205.3005)."}, "notes": ["The bands, and so the gap, were made self-consistent with spin–orbit coupling, with no atom moved.", "Coordinates of k are in the reciprocal axes of the conventional cell.", "The remaining notes are on the crystal's structure and ground state.", "The gap in r²SCAN is typically 20 to 30% too narrow, by our tests."], "structure": {"cell": {"a": 5.295, "c": 14.203}, "sites": [["Mg", "3a", 0, 0, 0], ["Sc", "3a", 0, 0, 0.2128], ["Sc", "3a", 0, 0, 0.7119], ["Sn", "3a", 0, 0, 0.5037], ["O", "9b", 0.0024, 0.704, 0.6043], ["O", "9b", 0.009, 0.3074, 0.1055]], "relaxed_in": "r²SCAN", "starting_structure": "a calculated one from the Alexandria database"}, "values": {"r²SCAN_gap_without_the_coupling_eV": 4.55, "r²SCAN_gap_with_the_coupling_eV": 4.54, "valence_top_at": "near k = (0, 0, 0.5)", "conduction_bottom_at": "Γ", "valence_spin_splitting_meV": 18, "conduction_spin_splitting_meV": 0, "conduction_spin_splitting_coefficient_α_eV_Å": "under 0.05"}, "ground_state": {"method": "r²SCAN", "program": "dft", "energy_above_hull_meV_per_atom": 41, "magnetic_order": "none"}, "notes_on_the_results": {"notes": ["Without the coupling, neither edge is a threefold level that lies clear of the other bands, so no split-off energy is given.", "Spins at the valence edge: the band's two branches lie 18 meV apart, with their spins along [0 0 1]. The edge is a valley away from the k-points at which time reversal makes them meet, so it has no linear coefficient.", "Spins at the conduction edge: the band's two branches lie within 1 meV of each other. Near Γ they have no splitting that is linear in k, or one with a coefficient under 0.05 eV Å."]}, "run_times": {"this_property": ["r²SCAN+SOC single point with band energies (10 atoms, 98 k-points, with a search for the band edges over many further k-points): 14 s on 16 vCPUs (AMD EPYC)."]}}